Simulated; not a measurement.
{"formula": "ScCoRuAl", "space_group": "F-43m", "property": "plasma frequency and Fermi velocity", "method": {"name": "r²SCAN", "program": "The DFT code and BoltzTraP2 26.3.1", "known_error": "In our tests on 28 metals, its plasma frequencies missed the measured ones by 13% in the median and were mostly too high, most of all in the magnets Fe and FeSn, at 1.7 and 2.6 times the measured."}, "notes": ["BoltzTraP2 interpolated the bands from 213 irreducible k-points. The sums over the Fermi surface are at 300 K, without spin–orbit coupling, averaged over magnetic domains. The plasma frequency is Drude's, unscreened. All electrons are taken to have one mean free path λ, which isn't calculated. Correlations that make electrons heavier are left out.", "These are the figures of the magnetic order that is given, and can change much with that order.", "The remaining notes are on the crystal's structure and ground state.", "r²SCAN puts the magnetic metals Cr, Fe and Co too low in energy beside many of their compounds, so one that has been made can seem unstable, most of all where that element is among its competing phases.", "r²SCAN can give a metal moments that are too large, or that the real one lacks, and can choose the wrong order."], "values": {"plasma_frequency_eV": 3.53, "rms_fermi_velocity_1e5_m_per_s": 2.72, "resistivity_times_mean_free_path_1e-16_ohm_m2": 11.5}, "structure": {"cell": {"a": 6.097}, "sites": [["Sc", "4a", 0, 0, 0], ["Co", "4c", 0.25, 0.25, 0.25], ["Ru", "4d", 0.75, 0.75, 0.75], ["Al", "4b", 0.5, 0.5, 0.5]], "relaxed_in": "r²SCAN", "starting_structure": "a calculated one from the Open Quantum Materials Database"}, "ground_state": {"method": "r²SCAN", "program": "dft", "energy_above_hull_meV_per_atom": 54, "magnetic_order": "antiferromagnetic"}, "notes_on_the_results": {"notes": ["On their own k-mesh, these sums have 0.92 states per eV and atom at the Fermi level."]}, "run_times": {"this_property": ["r²SCAN single point with band energies, 3 runs (8 atoms, 2,048 k-points, spin-polarised): from 23 s (bands at 98 k-points) to 42 s (bands at 320 k-points) on 16 vCPUs (AMD EPYC), summing to 96 s.", "BoltzTraP2, band interpolation and Boltzmann transport, 2 runs (8 atoms, 10 bands): 5 s (98 irreducible k-points) and 5 s (213 irreducible k-points) on 4 vCPUs (AMD EPYC).", "Together these used 26 vCPU-minutes."]}}